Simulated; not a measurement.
{"material": "Re(0001) on Al₂O₃(0001) (corundum structure)", "family": "metal films on oxides and halides", "design": {"metal": "Re(0001)", "substrate": "Al2O3(0001)"}, "interface": "Re(0001) on Al₂O₃(0001) (corundum structure)", "metal_structure": "hcp", "model": "A clean film on a clean face, at 0 K. It is strained to a common cell with at least six of its atoms to a layer, and never to a smaller one or a multiple of that, even where the two lattices match, so it usually meets the face at many different sites. The work of adhesion is the work to part them, or twice the metal's surface energy if that is less. The contact angle follows from it by the Young–Dupré equation.", "method": "r²SCAN+rVV10 with PAW at 450 eV, in the DFT code. The learned potential PET-MAD searched for the face's reconstruction and the film's placing, and DFT relaxed the lowest that it found, with the ceramic's lower half held and the film's outer layers rigid. There is no dipole correction. Each material's crystal and surface energy, and an insulator's band edges, were calculated once beforehand, and aren't among this design's timed runs.", "check_against_measurements": {"summary": "The work of adhesion was compared with published wetting, mostly read at second hand (Harding 1970, Ogino 1973, Li 1992, Gladkikh 2015, and others). Nearly all is of liquid drops, whose works were divided by 0.78, the median ratio of the liquids' measured tensions to the calculated surface energies. On 46 pairs, changes were 0.73 J/m² off, against 0.84 for predicting none, but changes of substrate alone were no better than predicting none, and Fe, Co and Ni on silica came out about 1 J/m² too low. So the least change is supported only for a change of metal. A single contact angle, fitted to all pairs, does better, at 0.60. Pairs that reacted in the laboratory were left out, though some are allowed here, such as Ti on MgO. The angle was not scored, and the height and the barrier are unchecked. Three pairs that were found later, on Y₂O₃ and BaTiO₃, were missed by 0.4 to 0.6 J/m², and leave those figures nearly as they are. Only 16 of the listed crystals were compared, so the rest are unchecked, as are films of Sb, Bi and compounds.", "properties": {"work of adhesion": {"bar": "missed, with an error in a change of 0.73 J/m² where at most 0.45 was allowed, and 73% of signs right where 80% were needed", "least_change_taken_as_resolved": "0.8 J/m²"}}, "failed": {"a work of adhesion's change between two substrates": "an error in a change of 0.68 J/m², against a bar of 0.45 and 0.60 for predicting no change"}}, "known_limit": "The work to part is the strained film's, while the metal's surface energy is the unstrained one. The contact angle, the cap on the work of adhesion and any interface energy therefore mix the two, and may be biased where the strain changes the film's area by over 5%, as it does in this cell. The size of that bias wasn't calculated.", "work_of_adhesion_J_per_m2": 1.16, "work_to_part_J_per_m2": 1.16, "work_to_part_before_sides_relax_J_per_m2": 1.54, "work_to_part_by_PET_MAD_J_per_m2": 0.91, "given_back_as_sides_relax_J_per_m2": {"film": 0.11, "ceramic": 0.28}, "contact_angle_degrees": 130, "metal_surface_energy_J_per_m2": 3.21, "ceramic_surface_energy_mean_of_both_faces_J_per_m2": 2.13, "first_layer_above_highest_ceramic_atom_angstrom": 2.38, "first_layer_to_nearest_ceramic_atom": {"Re–Al": {"least_angstrom": 2.63, "mean_angstrom": 2.95, "film_atoms": 13, "film_atoms_near_the_least": 8, "near_means_within_angstrom": 0.35}, "Re–O": {"least_angstrom": 2.56, "mean_angstrom": 2.99, "film_atoms": 13, "film_atoms_near_the_least": 3, "near_means_within_angstrom": 0.35}}, "in_the_top_angstrom_of_a_cell_of_the_bare_face": "1 Al and 3 O", "area_angstrom2": 78.2, "film_principal_strains": [-0.0423, -0.0423], "angle_as_laid_between_film_shortest_in_plane_bond_and_face_shortest_repeat_degrees": 13.9, "k_mesh": [3, 3, 1], "electron_barrier_with_HSE06_edges_eV": 5.37, "ceramic_HSE06_gap_on_its_mesh_eV": 8.16, "barrier_range_over_the_middle_atoms_eV": 0.23, "barrier_definition": "The bulk's HSE06 conduction edge, lined up on the electrostatic potential at the slab's middle atoms, less the slab's r²SCAN+rVV10 Fermi level. The range is the span of those atoms' line-ups. That span is between single sites of a thin, relaxed slab, and isn't the mean's error. In 173 test designs the innermost atoms alone moved the mean by at most about 0.25 eV.", "bulk_HSE06_and_r2SCAN_edges_seconds_on_16_CPUs": 27, "structure_relaxed_by_PET_MAD": {"cell_angstrom": [[9.504, 0.0, 0.0], [-4.752, 8.231, 0.0], [0.0, 0.0, 27.193]], "elements": ["Al", "Al", "Al", "Al", "O", "O", "O", "O", "O", "O", "O", "O", "O", "O", "O", "O", "Al", "Al", "Al", "Al", "Al", "Al", "Al", "Al", "O", "O", "O", "O", "O", "O", "O", "O", "O", "O", "O", "O", "Al", "Al", "Al", "Al", "Al", "Al", "Al", "Al", "O", "O", "O", "O", "O", "O", "O", "O", "O", "O", "O", "O", "Al", "Al", "Al", "Al", "Al", "Al", "Al", "Al", "O", "O", "O", "O", "O", "O", "O", "O", "O", "O", "O", "O", "Al", "Al", "Al", "Al", "Re", "Re", "Re", "Re", "Re", "Re", "Re", "Re", "Re", "Re", "Re", "Re", "Re", "Re", "Re", "Re", "Re", "Re", "Re", "Re", "Re", "Re", "Re", "Re", "Re", "Re", "Re", "Re", "Re", "Re", "Re", "Re", "Re", "Re", "Re", "Re", "Re", "Re", "Re", "Re", "Re", "Re", "Re", "Re", "Re", "Re", "Re", "Re", "Re", "Re", "Re", "Re"], "positions_angstrom": [[-0.002, 2.741, 5.5], [-2.378, 6.857, 5.5], [4.75, 2.741, 5.5], [2.374, 6.857, 5.5], [3.876, 1.307, 5.658], [1.5, 5.422, 5.658], [8.628, 1.307, 5.658], [6.252, 5.422, 5.658], [1.678, 2.702, 5.659], [-0.698, 6.817, 5.659], [6.43, 2.702, 5.659], [4.054, 6.817, 5.659], [1.569, 0.101, 5.658], [-0.807, 4.216, 5.658], [6.321, 0.101, 5.658], [3.945, 4.216, 5.658], [4.75, 8.229, 6.536], [7.127, 4.114, 6.536], [-0.002, 8.229, 6.536], [2.374, 4.114, 6.536], [2.375, 1.37, 6.803], [-0.002, 5.486, 6.803], [7.127, 1.37, 6.803], [4.751, 5.486, 6.803], [-1.479, 8.226, 7.804], [0.897, 4.111, 7.804], [3.273, 8.226, 7.804], [5.649, 4.111, 7.804], [-1.635, 2.836, 7.804], [-4.011, 6.952, 7.804], [3.118, 2.836, 7.804], [0.742, 6.952, 7.804], [0.735, 1.281, 7.804], [-1.641, 5.396, 7.804], [5.487, 1.281, 7.804], [3.111, 5.396, 7.804], [-0.0, 2.744, 8.661], [-2.376, 6.859, 8.661], [4.752, 2.744, 8.661], [2.376, 6.859, 8.661], [-0.003, 0.002, 9.146], [-2.377, 4.114, 9.15], [4.751, -0.001, 9.148], [2.378, 4.117, 9.148], [1.489, 2.742, 10.011], [-0.918, 6.87, 9.997], [6.224, 2.728, 9.987], [3.847, 6.852, 9.967], [-0.725, 4.03, 9.985], [-3.116, 8.151, 10.007], [4.014, 4.001, 10.001], [1.645, 8.14, 9.971], [-0.723, 1.478, 9.994], [-3.126, 5.588, 9.983], [4.003, 1.458, 10.018], [1.633, 5.588, 9.97], [2.371, 1.374, 11.001], [0.006, 5.497, 10.967], [7.131, 1.363, 10.97], [4.743, 5.49, 10.966], [0.005, 2.777, 11.252], [-2.407, 6.853, 11.25], [4.773, 2.721, 11.262], [2.377, 6.86, 11.233], [0.872, 1.503, 12.211], [-1.516, 5.545, 12.126], [5.613, 1.377, 12.149], [3.258, 5.54, 12.105], [3.007, 0.017, 12.22], [0.749, 4.18, 12.134], [7.836, 0.052, 12.102], [5.468, 4.147, 12.13], [3.236, 2.612, 12.24], [0.788, 6.76, 12.106], [7.929, 2.662, 12.124], [5.514, 6.791, 12.123], [4.736, 8.284, 12.591], [7.131, 4.121, 12.594], [-0.046, 8.183, 12.597], [2.43, 4.115, 12.601], [-2.005, 8.207, 14.836], [-0.204, 6.314, 14.948], [0.557, 8.889, 15.017], [0.873, 1.822, 14.851], [1.549, 4.414, 15.024], [2.343, 6.939, 14.945], [7.834, 1.224, 14.952], [3.409, 2.527, 14.824], [4.15, 5.041, 14.947], [4.916, 7.509, 15.048], [5.982, 3.143, 14.959], [-2.77, 5.678, 14.958], [-0.939, 3.755, 14.969], [-1.681, 6.74, 17.144], [0.131, 4.835, 17.228], [0.881, 7.357, 17.175], [-3.496, 8.631, 17.142], [1.978, 2.917, 17.127], [2.708, 5.463, 17.178], [3.432, 7.991, 17.186], [3.793, 1.032, 17.124], [4.519, 3.549, 17.144], [5.268, 6.069, 17.23], [6.378, 1.67, 17.221], [7.094, 4.191, 17.157], [-0.569, 2.285, 17.154], [-2.045, 8.204, 19.468], [-0.217, 6.304, 19.468], [0.514, 8.837, 19.468], [0.88, 1.872, 19.468], [1.611, 4.405, 19.468], [2.342, 6.937, 19.468], [7.825, 1.239, 19.468], [3.439, 2.505, 19.468], [4.17, 5.038, 19.468], [4.901, 7.57, 19.468], [5.997, 3.138, 19.468], [-2.776, 5.671, 19.468], [-0.948, 3.772, 19.468], [-1.679, 6.726, 21.693], [0.149, 4.827, 21.693], [0.88, 7.359, 21.693], [-3.507, 8.626, 21.693], [1.976, 2.927, 21.693], [2.708, 5.46, 21.693], [3.439, 7.992, 21.693], [3.804, 1.028, 21.693], [4.535, 3.56, 21.693], [5.266, 6.093, 21.693], [6.363, 1.661, 21.693], [7.094, 4.194, 21.693], [-0.582, 2.294, 21.693]]}, "structure_relaxed_by_DFT": {"cell_angstrom": [[9.504, 0.0, 0.0], [-4.752, 8.231, 0.0], [0.0, 0.0, 27.193]], "elements": ["Al", "Al", "Al", "Al", "O", "O", "O", "O", "O", "O", "O", "O", "O", "O", "O", "O", "Al", "Al", "Al", "Al", "Al", "Al", "Al", "Al", "O", "O", "O", "O", "O", "O", "O", "O", "O", "O", "O", "O", "Al", "Al", "Al", "Al", "Al", "Al", "Al", "Al", "O", "O", "O", "O", "O", "O", "O", "O", "O", "O", "O", "O", "Al", "Al", "Al", "Al", "Al", "Al", "Al", "Al", "O", "O", "O", "O", "O", "O", "O", "O", "O", "O", "O", "O", "Al", "Al", "Al", "Al", "Re", "Re", "Re", "Re", "Re", "Re", "Re", "Re", "Re", "Re", "Re", "Re", "Re", "Re", "Re", "Re", "Re", "Re", "Re", "Re", "Re", "Re", "Re", "Re", "Re", "Re", "Re", "Re", "Re", "Re", "Re", "Re", "Re", "Re", "Re", "Re", "Re", "Re", "Re", "Re", "Re", "Re", "Re", "Re", "Re", "Re", "Re", "Re", "Re", "Re", "Re", "Re"], "positions_angstrom": [[-0.002, 2.741, 5.5], [-2.378, 6.857, 5.5], [4.75, 2.741, 5.5], [2.374, 6.857, 5.5], [3.876, 1.307, 5.658], [1.5, 5.422, 5.658], [8.628, 1.307, 5.658], [6.252, 5.422, 5.658], [1.678, 2.702, 5.659], [-0.698, 6.817, 5.659], [6.43, 2.702, 5.659], [4.054, 6.817, 5.659], [1.569, 0.101, 5.658], [-0.807, 4.216, 5.658], [6.321, 0.101, 5.658], [3.945, 4.216, 5.658], [4.75, 8.229, 6.536], [7.127, 4.114, 6.536], [-0.002, 8.229, 6.536], [2.374, 4.114, 6.536], [2.375, 1.37, 6.803], [-0.002, 5.486, 6.803], [7.127, 1.37, 6.803], [4.751, 5.486, 6.803], [-1.479, 8.226, 7.804], [0.897, 4.111, 7.804], [3.273, 8.226, 7.804], [5.649, 4.111, 7.804], [-1.635, 2.836, 7.804], [-4.011, 6.952, 7.804], [3.118, 2.836, 7.804], [0.742, 6.952, 7.804], [0.735, 1.281, 7.804], [-1.641, 5.396, 7.804], [5.487, 1.281, 7.804], [3.111, 5.396, 7.804], [0.0, 2.744, 8.661], [-2.376, 6.859, 8.661], [4.752, 2.744, 8.661], [2.376, 6.859, 8.661], [-0.001, 0.001, 9.13], [-2.377, 4.115, 9.128], [4.751, 0.0, 9.13], [2.377, 4.116, 9.13], [1.49, 2.738, 10.012], [-0.914, 6.874, 9.999], [6.222, 2.731, 9.976], [3.847, 6.854, 9.968], [-0.728, 4.024, 9.977], [-3.114, 8.154, 10.011], [4.009, 4.003, 10.0], [1.642, 8.135, 9.969], [-0.721, 1.472, 9.995], [-3.121, 5.59, 9.976], [3.997, 1.458, 10.015], [1.637, 5.586, 9.971], [2.372, 1.374, 10.993], [0.004, 5.489, 10.953], [7.125, 1.366, 10.952], [4.751, 5.491, 10.952], [0.0, 2.767, 11.242], [-2.398, 6.854, 11.242], [4.768, 2.728, 11.245], [2.377, 6.859, 11.223], [0.87, 1.49, 12.215], [-1.516, 5.54, 12.108], [5.608, 1.384, 12.111], [3.268, 5.546, 12.104], [3.022, 0.019, 12.228], [0.741, 4.169, 12.111], [7.822, 0.053, 12.097], [5.469, 4.146, 12.109], [3.226, 2.62, 12.233], [0.794, 6.747, 12.101], [7.926, 2.658, 12.109], [5.524, 6.794, 12.105], [4.728, 8.266, 12.561], [7.129, 4.118, 12.566], [-0.019, 8.189, 12.565], [2.413, 4.126, 12.563], [-2.002, 8.188, 14.789], [-0.192, 6.297, 14.948], [0.531, 8.874, 15.058], [0.865, 1.818, 14.807], [1.567, 4.382, 15.062], [2.345, 6.933, 14.967], [7.825, 1.214, 14.936], [3.419, 2.527, 14.784], [4.15, 5.047, 14.935], [4.932, 7.528, 15.081], [5.989, 3.114, 14.996], [-2.791, 5.673, 14.992], [-0.926, 3.766, 15.009], [-1.674, 6.732, 17.067], [0.133, 4.821, 17.198], [0.877, 7.348, 17.125], [-3.491, 8.626, 17.083], [1.981, 2.905, 17.074], [2.713, 5.451, 17.122], [3.437, 7.988, 17.13], [3.791, 1.024, 17.068], [4.518, 3.546, 17.072], [5.275, 6.063, 17.195], [6.376, 1.667, 17.187], [7.095, 4.183, 17.133], [-0.568, 2.271, 17.077], [-2.043, 8.195, 19.483], [-0.215, 6.296, 19.483], [0.516, 8.828, 19.483], [0.881, 1.864, 19.483], [1.612, 4.396, 19.483], [2.344, 6.929, 19.483], [7.827, 1.231, 19.483], [3.44, 2.497, 19.483], [4.171, 5.03, 19.483], [4.902, 7.562, 19.483], [5.999, 3.13, 19.483], [-2.774, 5.663, 19.483], [-0.946, 3.763, 19.483], [-1.677, 6.718, 21.708], [0.15, 4.818, 21.708], [0.882, 7.351, 21.708], [-3.505, 8.617, 21.708], [1.978, 2.919, 21.708], [2.709, 5.452, 21.708], [3.44, 7.984, 21.708], [3.806, 1.02, 21.708], [4.537, 3.552, 21.708], [5.268, 6.085, 21.708], [6.365, 1.653, 21.708], [7.096, 4.185, 21.708], [-0.581, 2.286, 21.708]]}, "notes_on_the_results": {"warnings": ["The ceramic's top, from which the height is taken, is at its highest Al, and 0.29 Å above the bare face's. Of the atoms in its outer 1 Å, 4 of 4 Al have risen by 0.28 to 0.29 Å. The rest have kept their heights within 0.1 Å."]}, "run_times": ["search of a film's placings with PET-MAD (132 atoms): 81 s on 16 vCPUs (AMD EPYC).", "r²SCAN+rVV10 relaxation of a slab, 5 runs (52 to 132 atoms): 62 to 342 s each on 16 vCPUs (AMD EPYC, Intel Xeon).", "r²SCAN+rVV10 levels of a slab (132 atoms): 76 s on 16 vCPUs (AMD EPYC)."]}